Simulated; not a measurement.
{"formula": "ZnSb2O4", "space_group": "P4_2/mbc", "property": "electronic permittivity and Born charges", "method": {"name": "HSE06 perturbation theory, with the ions held, on the structure from r²SCAN", "program": "dft", "known_error": "In our tests of HSE06 on 19 crystals without moments, the electronic permittivity was typically 2% from the measured one, and at worst 35% too low."}, "notes": ["Those differ slightly, which adds to the error of any difference between the runs, and can by itself fail a check.", "The indices and the reflectance, at normal incidence, hold well below the gap and above the vibrations, and the polarisability is by Clausius and Mossotti's relation. A single permittivity is a mean over directions, and the single index and the reflectance follow from the mean electronic permittivity. The principal indices are listed lowest first, and the birefringence is their spread.", "Tensors have x along a and y in the plane of a and b, and a Born tensor is that of the atom at its site's listed position, with a row for each direction of the field. An element's sites are numbered in the structure's order.", "The structure's stability wasn't tested in HSE06.", "The values leave out spin–orbit coupling.", "The remaining notes are on the crystal's structure and ground state.", "The gap in r²SCAN is typically 20 to 30% too narrow, by our tests."], "caution": "Some of these results are doubtful; see the notes after them.", "values": {"electronic_permittivity": 4.27, "refractive_index": 2.07, "principal_refractive_indices": [2.042, 2.042, 2.117], "birefringence": 0.075, "reflectance_below_the_gap": 0.121, "electronic_polarisability_Å3_per_formula_unit": 13.6, "electronic_permittivity_tensor": [[4.17, 0, 0], [0, 4.17, 0], [0, 0, 4.48]], "born_charges_e": [{"site": "Zn", "mean": 2.5, "tensor": [[2.55, -0.16, 0], [-0.16, 2.55, 0], [0, 0, 2.38]]}, {"site": "Sb", "mean": 3.17, "tensor": [[2.68, -0.58, 0], [-0.52, 3.23, 0], [0, 0, 3.58]]}, {"site": "O1", "mean": -2.23, "tensor": [[-1.83, -0.1, 0.55], [-0.1, -1.83, -0.55], [1.09, -1.09, -3.03]]}, {"site": "O2", "mean": -2.19, "tensor": [[-1.56, 0.52, 0], [-0.02, -3.25, 0], [0, 0, -1.75]]}]}, "structure": {"cell": {"a": 8.559, "c": 5.949}, "sites": [["Zn", "4d", 0, 0.5, 0.25], ["Sb", "8h", 0.1633, 0.1782, 0], ["O", "8g", 0.1806, 0.6806, 0.25], ["O", "8h", 0.138, 0.4043, 0]], "relaxed_in": "r²SCAN", "starting_structure": "a measured one from the Crystallography Open Database"}, "ground_state": {"method": "r²SCAN", "program": "dft", "energy_above_hull_meV_per_atom": 0, "magnetic_order": "none"}, "notes_on_the_results": {"notes": ["The field's k-mesh was a little too coarse. So HSE06's response is corrected by two thirds of the change that r²SCAN shows from that mesh to a converged one, since HSE06's electronic permittivity changed by about that share in our tests. Uncorrected, the mean electronic permittivity is 4.21.", "The remaining notes are on the crystal's structure and ground state.", "Learned potentials relaxed some other structures of this formula and put them higher, and DFT didn't calculate them, so one may still be lower."]}, "run_times": {"this_property": ["HSE06 single point (28 atoms, 8 k-points): 23 s on 16 vCPUs (AMD EPYC).", "HSE06 DFPT permittivity and Born charges with their ground state (28 atoms, 8 k-points): 10 min on 16 vCPUs (AMD EPYC).", "r²SCAN DFPT permittivity and Born charges with their ground state (28 atoms, 8 k-points): 59 s on 16 vCPUs (AMD EPYC).", "r²SCAN DFPT permittivity and Born charges with their ground state (28 atoms, 24 k-points, further k-points of its own for the field's response): 31 s on 16 vCPUs (AMD EPYC).", "Together these used 3.2 vCPU-hours."]}}